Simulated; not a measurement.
{"formula": "RbU(PO4)2", "space_group": "P-3m1", "property": "band gap", "method": {"name": "HSE06, without phonons or spin–orbit coupling", "program": "dft", "known_error": "We have no test on such magnets, and in our tests on four magnetic dioxides of actinides HSE06 missed the measured gap by 0.3 eV on average."}, "notes": ["The least direct gap is taken within one spin.", "Spin–orbit coupling, which is left out, splits a partly filled f shell, and may change this gap markedly.", "The remaining notes are on the crystal's structure and ground state.", "The ground state's moments on uranium are the spins alone, without the orbital moments that spin–orbit coupling brings. The real moments on uranium, and their order, may be quite different, or they may vanish.", "r²SCAN+U can choose the wrong magnetic order, or give one to a crystal that really has none."], "caution": "The crystal's structure or ground state is in some doubt; see the notes after the results.", "values": {"band_gap_eV": 3.94, "gap_type": "indirect", "valence_top_at": "Γ", "conduction_bottom_at": "L", "least_direct_gap_eV": 4.03, "least_direct_gap_at": "M", "band_gap_with_spin_orbit_eV": null, "sizes_of_the_largest_moments_within_atomic_spheres_μB": {"U": 0.88}}, "structure": {"cell": {"a": 5.452, "c": 8.292}, "sites": [["Rb", "1a", 0, 0, 0], ["U", "1b", 0, 0, 0.5], ["P", "2d", "1/3", "2/3", 0.271], ["O", "2d", "1/3", "2/3", 0.0931], ["O", "6i", 0.1813, 0.8187, 0.3455]], "relaxed_in": "r²SCAN+U (U = 1 eV on uranium)", "starting_structure": "a calculated one from the Alexandria database"}, "ground_state": {"method": "r²SCAN+U", "program": "dft", "energy_above_hull_meV_per_atom": 11, "band_gap_eV": 2.63, "band_gap_with_spin_orbit_eV": 2.34, "magnetic_order": "ferromagnetic", "kind_of_order_is_decided_in_this_method": false}, "notes_on_the_results": {"notes": ["Both edges belong to the majority spin.", "HSE06 with spin–orbit coupling isn't set up here for magnets. The change that the coupling makes in r²SCAN+U would leave a gap of 3.65 eV, but what it does to this partly filled shell there needn't hold in HSE06.", "The remaining notes are on the crystal's structure and ground state.", "The magnetic order is undecided, since the lowest states are too close to rank with confidence.", "The gap depends on the order: in r²SCAN+U and on the same k-points, another state, with opposed spins and no net moment, has a gap that is 0.06 eV wider."]}, "run_times": {"this_property": ["HSE06 single point with band energies, 2 runs (12 atoms, 36 k-points, bands at 3 k-points, spin-polarised): 67 s to 2.4 min each on 16 vCPUs (Intel Xeon).", "PBEsol+U single point, 2 runs (12 atoms, 18 k-points, spin-polarised): 9 to 10 s each on 4 vCPUs (Intel Xeon).", "PBEsol+U search for the lowest filling of the orbitals (12 atoms, 18 k-points, spin-polarised, light settings): 95 s on 4 vCPUs (Intel Xeon).", "Together these used 64 vCPU-minutes."]}}